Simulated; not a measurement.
{"formula": "MgHf6In", "space_group": "P4/mmm", "property": "relaxed structure and formation energy", "method": {"name": "r²SCAN", "program": "dft", "known_error": "On alloys and other crystals with few anions or none in our tests, it missed measured formation enthalpies by 0.05 eV per atom and volumes by 1.5% on average. Its competing phases and elements may have used any of our builds. Put on one zero, their energies agreed within 0.13 meV per atom in nine of ten, but about one magnetic run in fifty ended in another state."}, "notes": ["A learned potential took the relaxation's first steps, and DFT finished it. No distortion of lower symmetry was looked for, except any that an order of spins or orbitals brings, so the crystal may be unstable against one.", "The values with spin–orbit coupling rest on a further run, with no atom moved. All the others leave it out.", "The hull is built from a list of measured and predicted phases of these elements, in the same method. Most of those were relaxed by a learned potential and then loosely by DFT, which in a few left the potential's cell as it was.", "In our tests the cohesive energies of 22 transition metals missed by 0.4 eV per atom on average, and a compound carries its elements' errors in proportion.", "The states at the Fermi level are averaged over about 0.1 eV.", "A label such as Hf1 counts that element's sites, in the structure's order.", "The formation energy is relative to hcp Mg, hcp Hf and tetragonal In.", "Our list of phases has no other structure of this formula, so none was compared."], "values": {"formation_energy_eV_per_atom": -0.043, "energy_above_hull_meV_per_atom": 51, "cohesive_energy_eV_per_atom": 5.33, "band_gap_eV": 0.0, "states_at_fermi_level_per_eV_per_atom": 0.89, "unenhanced_sommerfeld_coefficient_mJ_per_K2_per_mol_of_atoms": 2.09, "density_g_per_cm3": 11.67, "volume_Å3_per_atom": 21.52, "magnetic_order": "none", "formation_energy_with_spin_orbit_eV_per_atom": -0.04, "band_gap_with_spin_orbit_eV": 0.0, "states_at_fermi_level_with_spin_orbit_per_eV_per_atom": 0.89, "dimensions_of_bonding": 3, "is_polar": false, "nearest_neighbours_Å": {"Hf–Hf": 3.12, "Hf–In": 3.12, "Mg–Hf": 3.12}, "neighbours": {"Mg": "12 Hf at 3.12 Å [cuboctahedron]", "Hf1": "8 Hf at 3.12 Å and 4 Mg at 3.12 Å [cuboctahedron]", "Hf2": "4 In at 3.12 Å and 8 Hf at 3.12 Å [cuboctahedron]", "Hf3": "2 Mg at 3.12 Å, 8 Hf at 3.12 Å and 2 In at 3.12 Å [cuboctahedron]", "In": "12 Hf at 3.12 Å [cuboctahedron]"}, "lowest_mixture_of_other_formulas": [{"formula": "Hf3In", "space_group": "I4/mmm", "share_of_atoms": 0.5, "formation_energy_eV_per_atom": -0.185, "structure_is_by_analogy": true}, {"formula": "MgHf", "space_group": "P4/nmm", "share_of_atoms": 0.25, "formation_energy_eV_per_atom": -0.007, "structure_is_from": "Alexandria"}, {"formula": "Hf", "share_of_atoms": 0.25}], "energy_above_that_mixture_meV_per_atom": 51}, "structure": {"cell": {"a": 4.416, "c": 8.831}, "sites": [["Mg", "1a", 0, 0, 0], ["Hf", "1c", 0.5, 0.5, 0], ["Hf", "1d", 0.5, 0.5, 0.5], ["Hf", "4i", 0, 0.5, 0.25], ["In", "1b", 0, 0, 0.5]], "relaxed_in": "r²SCAN", "before_relaxation": {"source": "a calculated one from the Alexandria database", "space_group": "P4/mmm", "cell": {"a": 4.429, "c": 8.856}, "sites": [["Mg", "1a", 0, 0, 0], ["Hf", "1c", 0.5, 0.5, 0], ["Hf", "1d", 0.5, 0.5, 0.5], ["Hf", "4i", 0, 0.5, 0.2496], ["In", "1b", 0, 0, 0.5]]}}, "notes_on_the_results": {"notes": ["No lower state came from starting with parallel or opposed spins."]}, "run_times": {"relaxation_and_ground_state": ["The learned potential PET-MAD, first guess at the structure, which DFT may not use (8 atoms): 11 s on 4 vCPUs (Intel Xeon).", "r²SCAN single point, 18 runs (8 atoms): from 8 s (192 k-points, light settings) to 52 s (192 k-points, spin-polarised, light settings) on 4 vCPUs, summing to 8.2 min.", "r²SCAN relaxation (8 atoms, 216 k-points, 4 steps): 20 s on 4 vCPUs (Intel Xeon).", "r²SCAN single point with band energies (8 atoms, 294 k-points, bands at 144 k-points): 8 s on 16 vCPUs (AMD EPYC).", "r²SCAN single point with density of states (8 atoms, 128 k-points, 1,024-point k-mesh for the density of states): 34 s on 4 vCPUs (Intel Xeon).", "r²SCAN+SOC single point with density of states (8 atoms, 128 k-points, 1,024-point k-mesh for the density of states): 22 s on 16 vCPUs (AMD EPYC).", "Together these used 45 vCPU-minutes."]}}